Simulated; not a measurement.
{"material": "amorphous Hf₅₇Al₄₃ oxide", "nominal_atomic_percent": {"Al": 15.44, "Hf": 20.47, "O": 64.09}, "how_its_cells_were_made": "The learned potential PET-MAD-S 1.6 cooled 6 melts of about 103 atoms (starting temperature 3800 to 4400 K) at 84 to 97 K/ps, with its pressure corrected to DFT's, to 45% of their starting temperature, and then to 300 K in a few ps. VASP, in r²SCAN+rVV10 without spin, then relaxed each glass's atoms and volume at 0 K. Springs kept the hot anions from pairing. So fast a quench leaves more disorder than a real glass has, and the composition may really crystallise or unmix.", "cell": "Number 4 of 6. One cell's values scatter about the glass's.", "atoms_in_the_cell": {"Al": 16, "Hf": 21, "O": 66}, "structure": {"method": "A learned potential's quench, last relaxed in r²SCAN+rVV10 by our DFT code.", "cubic_cell_side_angstrom": 10.527, "positions_angstrom": {"Al": [[3.72, 6.85, 6.08], [8.31, 0.83, 1.03], [6.94, 10.12, 6.49], [3.76, 10.11, 5.19], [6.54, 5.95, 5.01], [4.49, 3.89, 1.36], [4.46, 7.83, 3.33], [3.07, 1.63, 6.88], [1.51, 8.24, 4.39], [5.88, 7.63, 7.56], [10.36, 7.32, 2.35], [7.04, 6.35, 2.15], [8.33, 8.23, 0.48], [10.3, 2.91, 2.34], [4.89, 1.03, 1.29], [6.76, 0.09, 9.22]], "Hf": [[9.6, 5.04, 4.37], [7.17, 3.3, 2.98], [1.91, 1.56, 10.31], [4.07, 3.61, 4.73], [9.48, 2.98, 9.95], [9.88, 10.33, 9.06], [2.08, 5.44, 3.06], [3.9, 3.88, 8.35], [2.22, 8.83, 7.82], [5.15, 8.55, 0.08], [6.58, 2.76, 6.59], [6.55, 0.21, 3.63], [10.52, 2.68, 6.75], [6.32, 5.29, 9.88], [2.52, 1.28, 3.13], [1.23, 5.58, 7.63], [1.22, 9.13, 0.72], [2.67, 6.36, 10.42], [8.54, 5.27, 7.72], [9.94, 10.53, 4.09], [9.17, 8.37, 6.58]], "O": [[2.14, 9.98, 4.24], [4.64, 6.57, 9.89], [5.9, 6.74, 3.5], [0.43, 6.64, 3.87], [2.26, 4.7, 9.32], [0.2, 9.28, 7.52], [3.19, 5.37, 7.1], [5.45, 6.43, 6.27], [8.22, 6.0, 5.7], [3.1, 8.4, 0.2], [0.2, 4.66, 5.95], [5.55, 10.34, 5.35], [5.31, 8.76, 2.08], [4.03, 7.95, 7.59], [7.11, 6.53, 8.4], [9.89, 6.73, 7.52], [9.12, 3.14, 3.93], [1.92, 7.52, 6.1], [7.6, 9.8, 0.25], [6.78, 1.96, 4.51], [3.41, 5.51, 4.61], [8.31, 9.91, 7.89], [9.9, 8.54, 10.26], [8.22, 4.56, 9.74], [6.45, 0.97, 7.57], [4.52, 0.48, 2.95], [1.62, 7.16, 8.86], [0.5, 1.46, 3.02], [6.14, 4.21, 5.07], [4.82, 3.9, 10.14], [1.55, 10.17, 9.42], [10.3, 8.74, 4.99], [3.15, 1.98, 8.76], [3.07, 10.41, 6.86], [0.22, 4.59, 2.66], [5.18, 0.16, 10.35], [10.16, 0.51, 0.45], [8.12, 10.24, 5.13], [0.65, 2.95, 0.59], [0.32, 9.01, 2.55], [4.49, 2.79, 6.66], [1.94, 2.99, 6.8], [2.71, 7.47, 3.09], [6.1, 4.14, 8.03], [3.57, 2.26, 1.13], [2.25, 0.24, 1.32], [10.42, 1.11, 5.69], [7.09, 8.35, 6.43], [8.66, 7.36, 2.02], [6.31, 4.79, 1.4], [5.04, 3.37, 2.98], [8.08, 1.42, 9.74], [1.05, 6.86, 1.15], [6.05, 8.97, 8.81], [2.47, 3.38, 3.45], [3.31, 5.21, 1.5], [0.07, 1.75, 8.63], [8.44, 0.14, 2.7], [6.57, 1.51, 1.78], [6.86, 7.15, 0.47], [8.74, 2.72, 1.44], [7.86, 5.24, 3.28], [10.33, 4.3, 8.46], [3.37, 1.52, 5.0], [8.48, 3.32, 6.91], [4.1, 8.35, 4.95]]}}, "density": {"method": "The volume that VASP's r²SCAN+rVV10 gave after the learned potential's quench.", "known_error": "It was 4% from the measured density (root mean square) in 45 oxide glasses and dense films.", "g_per_cm3": 7.45}, "thermal_conductivity": {"method": "Calculated by the harmonic theory of Allen and Feldman, in r²SCAN+rVV10 without spin, by our plane-wave PAW DFT code. That relaxed the cell's atoms again at its volume, to 0.003 eV/Å, and found its force constants by perturbation theory, at 500 eV and Γ. They were interpolated to 4×4×4 wavevectors, with the long-ranged forces of the Born charges. A mode's diffusivity sums its couplings to the others by the heat flux, and we gave that sum's delta function a Gaussian's standard deviation of 1.3 meV, which is four spacings of the lower half of the modes. The modes have Bose–Einstein statistics, and the structure is frozen at every temperature. Anharmonicity, the long free paths of sound waves, any electrons' heat and a film's interfaces are left out.", "known_error": "It usually reads low, and it failed its check on films. For about 55 bulk oxide glasses at room temperature, it gave a median 0.8 of the measured value, and 0.65 to 1.1 for eight in ten. About a quarter of those were measured as diffusivities, which we multiplied by our own heat capacities. For 19 oxide and nitride films the median was 0.8 too, but that range was 0.5 to 1.6, and it predicted the changes between one laboratory's films no better than assuming none. In–Zn and In–Ga–Zn oxides read 0.45 to 0.75, and no oxide of Hf or Zr could be checked. Other temperatures are nearly unchecked, and the cold values can be much lower still, as Si₃N₄'s was at 100 K.", "at_300_k_w_per_m_k": 0.9, "along_x_y_and_z_at_300_k_w_per_m_k": [0.942, 0.867, 0.891], "by_temperature_w_per_m_k": {"100 K": 0.381, "150 K": 0.558, "200 K": 0.704, "250 K": 0.816, "300 K": 0.9, "400 K": 1.01, "500 K": 1.07, "600 K": 1.11}}, "dielectric_response": {"method": "Perturbation theory in r²SCAN+rVV10 by our DFT code, on a shifted 2×2×2 mesh, with the ions' part from the harmonic modes at Γ. One soft mode can dominate that part in a cell.", "known_error": "These weren't themselves checked against measurements. In 356 oxide cells both constants were a median 2% above those of a method in VASP, whose static constant erred by about 25% against measured oxides. That one was 1.6 to 1.8 times too high for five of nine films with much La or Zr, and only 0.4 to 0.6 of the four highest measured constants, those of Nb₂O₅, SrTa₂O₆, LaLuO₃ and a bismuth borate.", "electronic_dielectric_constant": 3.86, "static_dielectric_constant": 17.6, "mean_born_charges_e": {"Al": 3.04, "Hf": 4.78, "O": -2.26}}, "run_times": ["r²SCAN+rVV10 relaxation, perturbation theory with a field and Allen–Feldman sums in our DFT code (103 atoms): 679 s on 16 vCPUs (AMD EPYC)."]}